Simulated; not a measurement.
{"formula": "Hf2CuGa2", "space_group": "C2/m", "property": "orbital make-up of the electronic states", "method": {"name": "r²SCAN, with Löwdin's projections of the states", "program": "our DFT code", "known_error": "In our tests on 61 crystals, our DFT code and VASP agreed within 0.05 eV on a centre and 1 point on a share nine times in ten, but another choice of orbitals often changes a share by 10 to 60% of itself, and typically moves a centre by 0.1 eV, or by 0.3 for an early metal's d and 0.7 for a metal's p."}, "notes": ["Our DFT code projects the states on free atoms' orbitals, made orthogonal by Löwdin's method, and our own script averages over energy, so counts and shares are approximate.", "A shell's centre is the mean energy of the middle 80% of its filled states, over all its element's atoms, and its marks are the means around their 10% and 90% points. Its count includes its share of the bonds, so a formally empty shell has one too.", "Energies are from the Fermi level, and states are counted down to −12 eV, or −17 for Hf 5d, Ga 4s and Ga 4p. A shell may have gaps between its marks, so its centre is a mean and needn't be a level. Weight in a distant band can pull a mark far out, and the centre too.", "Densities of states are of both spins, and are converged to about 5%, except beside narrow peaks and in dips. Those at the Fermi level are averaged over about 0.1 eV, so beside a steep edge they take in its tail.", "The rest of the states lies in shells that aren't named, such as most elements' outer s, or in no orbital, as between the atoms. Most metals' empty p shells aren't projected on, so their neighbours' counts and shares take in part of that weight.", "These states are calculated without spin–orbit coupling, which would split Hf 5d."], "values": {"filled_shells": {"Hf 5d": {"electrons_per_atom": 3.0, "centre_eV": -2.01, "lower_mark_eV": -6.1, "upper_mark_eV": -0.4}, "Cu 3d": {"electrons_per_atom": 9.6, "centre_eV": -3.63, "lower_mark_eV": -4.4, "upper_mark_eV": -2.6}, "Ga 4s": {"electrons_per_atom": 1.1, "centre_eV": -7.04, "lower_mark_eV": -9.3, "upper_mark_eV": -2.8}, "Ga 4p": {"electrons_per_atom": 2.6, "centre_eV": -2.9, "lower_mark_eV": -6.7, "upper_mark_eV": -0.8}}, "states_at_the_fermi_level_per_eV_per_atom": 0.34, "mean_states_per_eV_per_atom_in_ranges_from_the_fermi_level": {"−1.5 to 0 eV": 0.69, "−0.3 to 0 eV": 0.42, "0 to 0.3 eV": 0.32, "0 to 1.5 eV": 0.41}, "shares_at_the_fermi_level_percent": {"Hf 5d": 70, "Ga 4p": 18, "Cu 3d": 6, "Ga 4s": 1, "the rest": 5}, "states_at_the_fermi_level_per_eV_per_atom_of_its_element": {"Hf 5d": 0.59, "Cu 3d": 0.099, "Ga 4s": 0.011, "Ga 4p": 0.15}}, "structure": {"cell": {"a": 9.878, "b": 4.043, "c": 9.51, "beta": 117.03}, "sites": [["Hf", "4i", 0.0009, 0, 0.3212], ["Hf", "4i", 0.1825, 0, 0.0959], ["Cu", "4i", 0.2785, 0, 0.6544], ["Ga", "4i", 0.3559, 0, 0.4349], ["Ga", "4i", 0.4751, 0, 0.1179]], "relaxed_in": "r²SCAN", "starting_structure": "a calculated one from the Alexandria database"}, "ground_state": {"method": "r²SCAN", "program": "our DFT code", "energy_above_hull_meV_per_atom": 14, "magnetic_order": "none"}, "notes_on_the_results": {"notes": ["Within 1.5 eV of the Fermi level the density of states, per eV and atom and averaged over about 0.1 eV, is highest (0.85) at −1.10 eV. Within 1.5 eV of the Fermi level it is lowest (0.25) at the upper end of that range."]}, "run_times": {"this_property": ["Our DFT code, r²SCAN single point with density of states (10 atoms, 10×10×10 k-mesh, 18×18×18 k-mesh for the density of states): 2.3 min on 16 vCPUs (AMD EPYC)."]}}